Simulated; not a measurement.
{"formula": "CsPaH2Cl8", "space_group": "P-1", "property": "band gap under pressure", "method": {"name": "r²SCAN+rVV10, from cells of slightly less and more volume with the shape and atoms relaxed, at 0 K", "program": "dft", "known_error": "In our tests of r²SCAN on nine mostly stiff crystals without moments, the gap's dE/d ln V was on average 1.0 eV from the measured one and its dE/dP 7 meV per GPa, though a soft crystal's error per GPa can be many times that."}, "notes": ["The slopes leave out spin–orbit coupling, which can change them.", "The remaining notes are on the crystal's structure and ground state.", "Few compounds of Pa have been made, so a missing competing phase is likelier than usual.", "Where empty 5f levels set the gap, that in r²SCAN+rVV10 can be far narrower than a hybrid functional's, and we haven't tested it against measurement.", "With spin–orbit coupling a gap in r²SCAN+rVV10 is usually too narrow, so it needn't be nearer the real one than the gap without."], "caution": "Some of these results are doubtful; see the notes after them.", "structure": {"cell": {"a": 6.46, "b": 6.364, "c": 8.215, "alpha": 81.78, "beta": 104.48, "gamma": 98.45}, "sites": [["Cs", "1a", 0, 0, 0], ["Pa", "1f", 0.5, 0, 0.5], ["H", "2i", 0.1629, 0.589, 0.7302], ["Cl", "2i", 0.2207, 0.5487, 0.8931], ["Cl", "2i", 0.3239, 0.3175, 0.3268], ["Cl", "2i", 0.1293, 0.7758, 0.4516], ["Cl", "2i", 0.5509, 0.8893, 0.2273]], "relaxed_in": "r²SCAN+rVV10", "starting_structure": "a calculated one from the Alexandria database"}, "values": {"gap_slope_with_pressure_meV_per_GPa": -33.5, "gap_slope_with_log_volume_eV": 0.39, "least_direct_gap_slope_with_log_volume_eV": 0.36, "hydrostatic_bulk_modulus_GPa": 11.5}, "ground_state": {"method": "r²SCAN+rVV10", "program": "dft", "energy_above_hull_meV_per_atom": 8, "band_gap_eV": 2.91, "band_gap_with_spin_orbit_eV": 2.77, "magnetic_order": "none"}, "notes_on_the_results": {"notes": ["With 2% less and more volume (steps of 0.02 in ln V), and the shape and atoms relaxed, the pressure changes by +0.25 and −0.21 GPa, which is a bulk modulus of 11.5 GPa. Each 1% of volume changes a by 0.36%, b by 0.38% and c by 0.27%, and the angles too.", "The r²SCAN+rVV10 gap changes by −8 meV when squeezed and by +7 meV when stretched, so dE/d ln V is 0.39 eV and dE/dP is −33.5 meV per GPa.", "The least direct gap changes by −7 meV when squeezed and by +7 meV when stretched, so its dE/d ln V is 0.36 eV and its dE/dP is −30.8 meV per GPa.", "A slope of under 1 eV in the volume is within the method's error, so even its sign is unsure.", "The remaining notes are on the crystal's structure and ground state.", "The crystal's relaxation moved far from the starting structure.", "The crystal's strongest bonds, judged by their lengths, formed chains before its relaxation, and now form a three-dimensional network."]}, "run_times": {"this_property": ["r²SCAN+rVV10 relaxation in a fixed cell, 9 runs (12 atoms, 120 k-points): from 7 s (1 step) to 89 s (3 steps) on 16 vCPUs, summing to 4.3 min.", "r²SCAN+rVV10 single point with band energies, 3 runs (12 atoms, 32 k-points, bands at 85 k-points): 11 to 14 s each on 16 vCPUs (Intel Xeon), summing to 37 s.", "Together these used 78 vCPU-minutes."]}}